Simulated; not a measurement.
{"formula": "Ta3SiN4", "space_group": "Pm-3m", "property": "surface energy and work function", "of": {"face": "(3 1 0)", "terminations": ["half a plane of Ta2N2, with TaSiN2 at 0.69 Å beneath it as cut", "half a plane of Ta2N2, with TaSiN2 at 0.70 Å beneath it as cut"]}, "method": {"name": "r²SCAN on a slab", "program": "dft", "known_error": "In our r²SCAN tests, work functions were 0.2 eV too low on average and up to 0.7 (37 faces of 16 crystals), and five elements' mean surface energies within 21% of measurement; compounds' are untested."}, "notes": ["The surface stress is rough: in our test on one face of a metal, it went from 0.8 to 1.9 N/m with the mesh and the thickness.", "The cut leaves half of one plane on each side, and a face that ends in a whole plane can have very different values.", "The cut breaks 23.0 Ta–Si (3.11 Å), 23.0 Ta–Ta (3.11 Å), 19.7 Ta–N (2.20 Å) and 6.6 Si–N (2.20 Å) bonds per nm², for the two new faces together.", "The slab's two sides differ, so its energy and stress are their means, and any pair of numbers is in the order of the terminations.", "The slab is bare and stoichiometric. A learned potential (PET-OMat) chose its cut and starting positions, from which r²SCAN relaxed it, with its middle held. A reconstruction may have been missed, and no other thickness was tried.", "The values leave out spin–orbit coupling."], "caution": "Some of these results are doubtful; see the notes after them.", "values": {"mean_surface_energy_J_per_m2": null, "work_function_eV": [4.04, 3.87], "mean_tensile_surface_stress_averaged_over_directions_N_per_m": 5.0, "outer_atoms_move_out_from_slab_middle_A": [{"Ta": -0.22, "N": -0.16}, {"Ta": -0.35, "N": -0.09}]}, "structure": {"cell": {"a": 4.391}, "sites": [["Ta", "3c", 0, 0.5, 0.5], ["Si", "1a", 0, 0, 0], ["N", "1b", 0.5, 0.5, 0.5], ["N", "3d", 0.5, 0, 0]], "relaxed_in": "r²SCAN", "starting_structure": "an ordered model of a disordered alloy, made by putting other elements into a structure from the Materials Project or the Crystallography Open Database and relaxing it with the learned potential PET-OMat", "slab": {"atoms": 64, "thickness_A": 11.1, "surface_cell": {"a": 4.39, "b": 13.89, "gamma": 90.0}}}, "ground_state": {"method": "r²SCAN", "program": "dft", "energy_above_hull_meV_per_atom": 782, "magnetic_order": "none"}, "notes_on_the_results": {"notes": ["Relaxed in a learned potential, the crystal would itself distort in this face's cell. That may have lowered the surface energy by up to 1.84 J/m², so it isn't given as a value. The slab's free planes may have distorted too, so its other values are less sure.", "Relaxing moves N atoms by up to 1.1 Å, so the values are of a face that has rearranged, and may no longer end as it was cut.", "The final run, on a finer mesh than the relaxation's, leaves forces of up to 0.09 eV/Å, so the moves are rough.", "Another cut of this face, which the learned potential puts about as low or lower, wasn't calculated to the end or failed a check."]}, "run_times": {"this_property": ["The learned potential PET-OMat, first guess at the structure, which DFT may not use (8 atoms): 8 s on 4 vCPUs (Intel Xeon).", "The learned potential PET-OMat, screening and relaxations of candidate slabs, 3 runs (at most 112 atoms): from 81 s (1 face) to 3.2 min (7 faces) on 16 vCPUs, summing to 6.2 min.", "r²SCAN relaxation in a fixed cell, 4 runs (cell with vacuum): from 64 s (48 atoms, 30 k-points, 8 steps) to 3.5 min (64 atoms, 27 k-points, 14 steps) on 16 vCPUs (AMD EPYC), summing to 9.4 min.", "r²SCAN single point, 4 runs (cell with vacuum): from 68 s (48 atoms, 72 k-points) to 81 s (64 atoms, 52 k-points) on 16 vCPUs (AMD EPYC), summing to 5.0 min.", "r²SCAN single point, 3 runs (8 atoms): from 20 s (2,574 k-points) to 74 s (2,664 k-points) on 4 vCPUs (AMD EPYC), summing to 2.1 min.", "Together these used 5.6 vCPU-hours.", "These runs were for 4 cuts of its faces together."]}}